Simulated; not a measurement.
{"formula": "Cu2CdGeTe2S2", "space_group": "C2", "property": "point defect", "of": {"defect": "Mg on Cu's site"}, "method": {"name": "HSE06 supercell at one k-point, with the atoms held where r²SCAN left them after a search in PBEsol, and corrected for its size", "program": "VASP 6.6.1, with our DFT code for the band gap and the permittivities, and pydefect 0.10.1 for the correction"}, "notes": ["Only the nearest neighbours are listed, so longer bonds may be left out.", "A shallow level's depth isn't the hybrid's own, since the model takes its mass and permittivity from the study in r²SCAN.", "The remaining notes are on the crystal's structure and ground state.", "r²SCAN puts Cu's and Ag's filled d levels too high, so such a compound's gap is typically 0.6 to 1.1 eV too narrow, and can close."], "caution": "Some of these results are doubtful; see the notes after them.", "values": {"host_band_gap_eV": 1.04, "stable_charges": [1, 0], "transition_levels": [{"charges": "+1/0", "above_valence_band_eV": 1.04, "below_conduction_band_eV": 0.0, "kind": "shallow donor"}]}, "structure": {"cell": {"a": 12.505, "b": 5.831, "c": 5.839, "beta": 116.08}, "sites": [["Cu", "4c", 0.2502, 0, 0.3031], ["Cd", "2a", 0, 0.479, 0], ["Ge", "2b", 0, 0.0397, 0.5], ["Te", "4c", 0.142, 0.7794, 0.8721], ["S", "4c", 0.1306, 0.2427, 0.3984]], "relaxed_in": "r²SCAN", "starting_structure": "a calculated one from the Open Quantum Materials Database"}, "ground_state": {"method": "r²SCAN", "program": "our DFT code", "energy_above_hull_meV_per_atom": 41, "magnetic_order": "none"}, "notes_on_the_results": {"notes": ["Charges from +1 to −1 were calculated, in a supercell of 48 atoms whose images lie 10.8 Å apart. There, at one mean-value k-point, away from Γ, VASP relaxed eleven defect structures with PBEsol, and then, with r²SCAN, the best at each charge that the defect held. A relaxation stops, often at its first step in the second functional, once it is predicted to gain under 4 meV more in the first or 8 meV in the second, and that gain is counted. One that runs out of steps may have up to 50 meV left. The size correction (after Kumagai and Oba) uses a static permittivity of 12.1 to 13.6 by axis, from our DFT code's perturbation theory with r²SCAN. That functional gives this crystal a direct gap of only 0.41 eV, so the permittivity is a rough one, from a coarse k-mesh that avoids the points of high symmetry.", "VASP then ran HSE06 on two of the defect's structures and on the perfect cell, with the atoms held. Those are the states that were stable in r²SCAN or might become so, and the hybrid hasn't tested any other charge. The valence-band top is the perfect cell's highest level, moved by r²SCAN's step from its k-point to the true top, and the gap of 1.0 eV is HSE06's by our DFT code. These values leave out spin–orbit coupling, which narrows the ground state's gap by 0.05 eV.", "As the Fermi level rises through the gap, the defect's charge goes from +1 to 0. (+1/0) is shallow: no deeper state of its electron was found, and a hydrogen-like model with a calculated band mass of 0.12 free-electron masses binds it by under 0.01 eV. No negative state was found to be stable in the gap.", "Counting from the valence-band top, the study from r²SCAN's energies, in the same gap, has (+1/0) shallow, under 0.01 eV from the conduction-band bottom by a hydrogen-like model.", "At a charge of +1, it has 2 S at 2.43 Å and 2 Te at 2.74 Å, where Cu had 2 S at 2.29 Å and 2 Te at 2.60 Å."], "on_the_method": {"known_error": "Twenty donors' levels were 0.13 eV from measured ones on average, but the eight deeper than 0.1 eV were 0.3 off and the worst 1.2."}}, "run_times": {"this_property": ["Our DFT code, r²SCAN single point (8 atoms, 48 k-points): 9 s on 4 vCPUs (AMD EPYC).", "Our DFT code, HSE06 single point with band energies (8 atoms, 75 k-points, bands at 1 k-point): 76 s on 16 vCPUs (AMD EPYC).", "Our DFT code, r²SCAN single point with band energies (8 atoms, 5×5×5 k-mesh, bands at 4 k-points): 16 s on 4 vCPUs (AMD EPYC).", "Our DFT code, r²SCAN DFPT permittivity and Born charges with their ground state (8 atoms, 48 k-points): 2.9 min on 16 vCPUs (AMD EPYC).", "Our DFT code, r²SCAN DFPT Γ-point phonons with their ground state (8 atoms, 48 k-points): 14 min on 16 vCPUs (AMD EPYC).", "pydefect, finite-size charge corrections, 14 runs: 2 to 3 s each on 4 vCPUs (AMD EPYC), summing to 36 s.", "Its runs, timed or not, include those on the perfect crystal, and the semilocal search for the defect's structures."]}}